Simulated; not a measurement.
{"formula": "C13H12BrF3O2", "space_group": "P2_1", "property": "spin–orbit splittings at the band edges", "method": {"name": "r²SCAN with spin–orbit coupling", "program": "dft", "known_error": "In our tests on 11 semiconductors with no atom heavier than tellurium, r²SCAN's split-off energies were typically 5% under the measured ones (in Carrier and Wei, arXiv:cond-mat/0403409), while its gaps are usually too narrow, and its spin splittings have had only one test against measurement (Sakano et al., arXiv:1205.3005)."}, "notes": ["The bands, and so the gap, were made self-consistent with spin–orbit coupling, with no atom moved.", "Coordinates of k are in the reciprocal axes of the conventional cell.", "The remaining notes are on the crystal's structure and ground state.", "In a crystal of molecules, the gap in r²SCAN+rVV10 was typically 35 to 45% narrower than by G₀W₀ in our tests."], "values": {"r²SCAN_gap_without_the_coupling_eV": 3.4, "r²SCAN_gap_with_the_coupling_eV": 3.39, "valence_top_at": "near k = (0.25, 0, −0.5)", "conduction_bottom_at": "Γ", "valence_spin_splitting_meV": 6, "conduction_spin_splitting_meV": 0, "conduction_spin_splitting_coefficient_α_eV_Å": "under 0.05"}, "structure": {"cell": {"a": 5.624, "b": 7.421, "c": 15.333, "beta": 100.75}, "sites": [["C", "2a", 0.0212, 0.0072, 0.3204], ["C", "2a", 0.0372, 0.9712, -0.0011], ["C", "2a", 0.0486, 0.6781, 0.634], ["C", "2a", 0.0496, 1, 0.1596], ["C", "2a", 0.135, 0.0573, 0.2421], ["C", "2a", 0.133, 0.9942, 0.9224], ["C", "2a", 0.1608, 0.0288, 0.0821], ["C", "2a", 0.2063, 0.9014, 0.388], ["C", "2a", 0.2548, 0.7133, 0.3572], ["C", "2a", 0.3582, 0.0748, 0.9301], ["C", "2a", 0.3878, 0.1103, 0.0871], ["C", "2a", 0.4839, 0.6282, 0.4046], ["C", "2a", 0.4861, 0.1341, 0.0115], ["H", "2a", 0.0356, 0.9486, 0.8585], ["H", "2a", 0.1179, 0.423, 0.8525], ["H", "2a", 0.137, 0.4055, 0.006], ["H", "2a", 0.1407, 0.8865, 0.4507], ["H", "2a", 0.1569, 0.2962, 0.7242], ["H", "2a", 0.3015, 0.1347, 0.258], ["H", "2a", 0.3784, 0.9736, 0.4031], ["H", "2a", 0.3387, 0.6968, 0.9844], ["H", "2a", 0.3632, 0.203, 0.6124], ["H", "2a", 0.4965, 0.6428, 0.4761], ["H", "2a", 0.4914, 0.1541, 0.1503], ["H", "2a", 0.4938, 0.4874, 0.3861], ["O", "2a", 0.1155, 0.6371, 0.2983], ["O", "2a", 0.1991, 0.4137, 0.7028], ["Br", "2a", 0.508, 0.0964, 0.8295], ["F", "2a", 0.1541, 0.6374, 0.5638], ["F", "2a", 0.1465, 0.2797, 0.398], ["F", "2a", 0.2057, 0.7802, 0.6887]], "relaxed_in": "r²SCAN+rVV10", "starting_structure": "a measured one from the Crystallography Open Database"}, "ground_state": {"method": "r²SCAN+rVV10", "program": "dft", "energy_above_hull_meV_per_atom": 236, "magnetic_order": "none"}, "notes_on_the_results": {"notes": ["Without the coupling, neither edge is a threefold level that lies clear of the other bands, so no split-off energy is given.", "Spins at the valence edge: the band's two branches lie 6.2 meV apart. The edge is a valley away from the k-points at which time reversal makes them meet, so it has no linear coefficient.", "Spins at the conduction edge: the band's two branches lie within 1 meV of each other. Near Γ they have no splitting that is linear in k, or one with a coefficient under 0.05 eV Å. The fit gives about 0.016, which is too small to be resolved here.", "The remaining notes are on the crystal's structure and ground state.", "Its volume ends 9% smaller than in the measured structure from which it began. The calculation leaves out thermal and zero-point expansion."]}, "run_times": {"this_property": ["r²SCAN single point, 2 runs (62 atoms): 7 s (16 k-points) and 50 s (72 k-points) on 16 vCPUs.", "r²SCAN single point with band energies, 2 runs (62 atoms, 16 k-points): 25 s (bands at 16 k-points) and 68 s (bands at 67 k-points) on 16 vCPUs.", "r²SCAN+SOC single point with band energies (62 atoms, 16 k-points, with a search for the band edges over many further k-points): 3.8 min on 16 vCPUs (Intel Xeon).", "Together these used 1.7 vCPU-hours."]}}